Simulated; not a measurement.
{"formula": "Cd3ZnO4", "space_group": "P-43m", "property": "Raman spectrum", "method": {"name": "harmonic modes at Γ, from force constants, Born charges and Raman tensors by perturbation theory in r²SCAN, with Placzek's formula for a powder's areas at 532 nm and 300 K, off resonance", "program": "The DFT code, with our own scripts for the modes, their symmetries and their areas", "known_error": "In our tests on 40 insulators, half of 110 measured Raman lines were met within 1.4%, and nine in ten within 7%."}, "notes": ["Strongest means of largest area. Widths aren't calculated, and a narrow line may stand taller.", "Only a few kinds of bond are examined in naming a mode's motion, so it may also stretch others.", "Polar modes are given at their transverse frequencies, with only the Raman area that is scattered within about 15 cm⁻¹ of those. Their longitudinal and oblique waves scatter at other frequencies, and are left out of the lines, the total and the shares.", "The remaining notes are on the crystal's structure and ground state.", "The gap of an oxide of Zn, Cd, In or tetravalent Sn in r²SCAN is often half the real one."], "caution": "Some of these results are doubtful; see the notes after them.", "values": {"lines_allowed_by_symmetry": 6, "strongest_line_cm-1": null, "strongest_line_percent_of_area": null, "strongest_line_efficiency_1e-9_per_cm_per_sr": null, "total_efficiency_1e-9_per_cm_per_sr": null, "lines": [{"frequency_cm-1": 94, "symmetry": "T2", "area_percent_of_strongest": null, "kinetic_energy_and_motion": "Cd 63%, Zn 30%"}, {"frequency_cm-1": 207, "symmetry": "T2", "area_percent_of_strongest": null, "kinetic_energy_and_motion": "Cd 54%, Zn 45%"}, {"frequency_cm-1": 348, "symmetry": "T2", "area_percent_of_strongest": null, "kinetic_energy_and_motion": "O 86%"}, {"frequency_cm-1": 432, "symmetry": "T2", "area_percent_of_strongest": null, "kinetic_energy_and_motion": "O 91%; stretches Zn–O"}, {"frequency_cm-1": 475, "symmetry": "E", "area_percent_of_strongest": null, "kinetic_energy_and_motion": "O 100%"}, {"frequency_cm-1": 507, "symmetry": "A1", "area_percent_of_strongest": null, "kinetic_energy_and_motion": "O 100%; stretches Zn–O"}], "optical_modes_by_where_symmetry_allows_them": {"Raman": "A1 + E", "Raman and infrared": "4T2", "neither Raman nor infrared": "2T1"}, "mean_electronic_permittivity": null}, "structure": {"cell": {"a": 4.935}, "sites": [["Cd", "3c", 0, 0.5, 0.5], ["Zn", "1a", 0, 0, 0], ["O", "4e", 0.2317, 0.2317, 0.2317]], "relaxed_in": "r²SCAN", "starting_structure": "a calculated one from the Alexandria database"}, "ground_state": {"method": "r²SCAN", "program": "dft", "energy_above_hull_meV_per_atom": 85, "magnetic_order": "none"}, "notes_on_the_results": {"notes": ["In r²SCAN the crystal has almost no gap, so any laser would be in resonance.", "In r²SCAN the least direct gap is only 0.20 eV, under our limit of 0.3 eV, below which the response to a field may not be converged.", "In r²SCAN the least direct gap is only 0.20 eV, under our limit of 0.7 eV, below which a response of third order depends strongly on the gap, and may not be converged. So the lines' areas, the permittivity and any longitudinal frequency are unsettled, and nothing that rests on them counts as a value.", "By the unsettled areas, the line of largest area, at 507 cm⁻¹ and of symmetry A1, has an efficiency of 16711 × 10⁻⁹ per cm and steradian, and 47% of the area of all the transverse lines. Together, they have 35469 × 10⁻⁹ per cm and steradian.", "The line at 348 cm⁻¹ is 73% as strong as the strongest, so the calculation's error could make them change places.", "In the vibration at 507 cm⁻¹, with the largest move of an atom taken as 0.1 Å, the first-order changes of length include +0.10 Å for Zn–O (1.98 Å long) and −0.04 Å for Cd–O (2.19 Å long).", "With a least direct gap of only 0.20 eV in r²SCAN, the Raman strengths are rough, and in our test a gap of 1.2 eV gave ZnO the wrong strongest line. They grow fast as a gap narrows, so any error in the gap shows in them, and a laser of 2.33 eV that is near the real gap, or above it, gives other strengths, by resonance.", "A separate calculation of its harmonic spectrum, by frozen waves, found no imaginary mode at its own wavevectors.", "The remaining notes are on the crystal's structure and ground state.", "Another structure of this formula, one from Alexandria in space group Pmn2_1, lies 22 meV per atom below the crystal."]}, "run_times": {"this_property": ["r²SCAN DFPT Γ-point phonons with their ground state (8 atoms, 500 k-points): 22 s on 16 vCPUs (AMD EPYC).", "r²SCAN DFPT Γ-point phonons, permittivity and Born charges with their ground state (8 atoms, 500 k-points, 18×18×18 k-mesh for the density and further k-points of its own for the field's response): 44 s on 16 vCPUs (AMD EPYC).", "r²SCAN DFPT Raman tensors and χ⁽²⁾ with their ground state (8 atoms, 5×5×5 k-mesh, 14×14×14 k-mesh for the density and further k-points of its own for the field's response): 3.0 min on 16 vCPUs (AMD EPYC).", "Together these used 66 vCPU-minutes."]}}